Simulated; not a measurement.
{"formula": "La3AuSnS7", "space_group": "P6_3", "property": "piezoelectric response", "method": {"name": "r²SCAN, from the Berry phases and stresses of strained cells, the Born charges and the vibrations at Γ, at 0 K", "program": "dft", "known_error": "In our tests of r²SCAN on three crystals like wurtzite, d₃₃ was 2 to 20% from the measured one, and a soft crystal's coefficients, or those whose electrons' and atoms' parts largely cancel, can be much further off."}, "notes": ["The coefficients are the independent ones of one domain, in Voigt's notation, with x along a and y in the plane of a and b. e is for a held strain, and d for a free crystal. Both change sign in the inverted crystal.", "The values leave out spin–orbit coupling.", "The remaining notes are on the crystal's structure and ground state.", "The gap in r²SCAN is typically 20 to 30% too narrow, by our tests."], "values": {"largest_longitudinal_e_C_per_m2": 0.97, "largest_longitudinal_d_pC_per_N": 22.7, "largest_shear_d_pC_per_N": 26.0, "size_of_hydrostatic_d_pC_per_N": 3.0, "largest_longitudinal_g_mV_m_per_N": 117, "largest_thickness_coupling_k2_percent": 6.4, "largest_shear_thickness_coupling_k2_percent": 8.0, "largest_clamped_film_e31f_C_per_m2": 0.91, "largest_harvesting_figure_GPa": 4.7, "e_C_per_m2": {"e14": 0.07, "e15": 0.15, "e31": 0.37, "e33": -0.97}, "d_pC_per_N": {"d14": 2.2, "d15": 4.6, "d31": 9.8, "d33": -22.7}, "elastic_constants_GPa": {"C11": 108, "C12": 37.0, "C13": 47.0, "C33": 83.7, "C44": 32.4}}, "structure": {"cell": {"a": 10.453, "c": 6.091}, "sites": [["La", "6c", 0.1312, 0.3579, 0], ["Au", "2a", 0, 0, 0.0366], ["Sn", "2b", "1/3", "2/3", 0.4216], ["S", "2b", "1/3", "2/3", 0.8089], ["S", "6c", 0.0947, 0.5776, 0.2548], ["S", "6c", 0.0996, 0.2656, 0.523]], "relaxed_in": "r²SCAN", "starting_structure": "a guess, made by putting other elements into another crystal's structure, and relaxing or resizing it with learned potentials"}, "ground_state": {"method": "r²SCAN", "program": "dft", "energy_above_hull_meV_per_atom": 0, "magnetic_order": "none"}, "notes_on_the_results": {"notes": ["The longitudinal e is largest in size along c, at −0.97 C/m². Of that, −0.10 comes from the electrons with the atoms held, and −0.87 from the atoms' shifts, to which the vibration at 42 cm⁻¹ (53% Au and 34% La, by kinetic energy) gives −0.53.", "A plate's most nearly longitudinal thickness vibration has a coupling k² of up to 6.4%, with the plate's normal along c. Along it, the static permittivity with the cell held is 18.6, and the stiffness against stretching is 84 GPa. A shear thickness vibration's k² is up to 8.0%, with the normal along any direction 33° from c. Its motion is along (x, y, z) = (0.78, −0.02, −0.63) if the normal lies between x and z, with an e of 0.58 C/m² in size and a stiffness at zero field of 24.8 GPa. The static permittivity along that normal is 17.7.", "In a film that its substrate holds in the plane, the transverse coefficient e₃₁,f, which is the charge on its faces for a stretch in the plane, is up to 0.91 C/m² in size, with the film's normal along c. With that normal, e₃₁,f is +0.91 C/m² for any stretch in the plane. Of the +0.91, +0.08 comes from the electrons with the atoms held, and +0.83 from the atoms' shifts, to which the vibration at 42 cm⁻¹ (53% Au and 34% La, by kinetic energy) gives +0.58. The harvesting figure e₃₁,f²/ε is up to 4.7 GPa, with the normal along c, where the film's relative permittivity is 19.9.", "In size, the largest longitudinal d is 22.7 pC/N, along c. The largest voltage coefficient g of a plate with electrodes on its faces, which is d over the free crystal's permittivity, both along its normal, is 117 mV m/N, along c. The largest shear coefficient of any cut is 26.0 pC/N in size, with the field along any direction 34° from c, and the shear in a plane that contains the field. The hydrostatic coefficient, which is the polarisation that an equal pressure on all sides gives, is 3.0 pC/N in size. For a field along the polar axis, in whichever sense gives the larger result, the least of the three principal strain coefficients is −9.8 pC/N."]}, "run_times": {"this_property": ["r²SCAN DFPT Γ-point phonons, permittivity and Born charges with their ground state (24 atoms, 45 k-points, further k-points of its own for the field's response): 96 s on 16 vCPUs (AMD EPYC).", "r²SCAN single point with Berry-phase polarisation, 3 runs (24 atoms, 36 k-points): 29 to 41 s each on 4 vCPUs, summing to 1.8 min.", "r²SCAN single point with Berry-phase polarisation, 2 runs (24 atoms, 36 k-points): 16 to 17 s each on 16 vCPUs (AMD EPYC).", "Together these used 42 vCPU-minutes."]}}